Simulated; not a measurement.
{"formula": "Na2Mn3Cl8", "space_group": "C2/m", "property": "relaxed structure and formation energy", "method": {"name": "r²SCAN+U (U = 1.7 eV on Mn)", "program": "dft", "known_error": "On oxides and halides with a U in our tests, it missed measured formation enthalpies by 0.03 eV per atom and volumes by 1% on average. Its competing phases and elements may have used any of our builds. Put on one zero, their energies agreed within 0.13 meV per atom in nine of ten, but about one magnetic run in fifty ended in another state."}, "notes": ["A learned potential took the relaxation's first steps, and DFT finished it. No distortion of lower symmetry was looked for, except any that an order of spins or orbitals brings, so the crystal may be unstable against one.", "The hull is built from a list of measured and predicted phases of these elements, in the same method. Most of those were relaxed by a learned potential and then loosely by DFT, which in a few left the potential's cell as it was.", "The energies of the metals with a U, and of O₂, F₂ and Cl₂, each have a shift that is fitted to measured formation enthalpies.", "A label such as Mn1 counts that element's sites, in the structure's order.", "The formation energy is relative to bcc Na, Mn's fitted energy and Cl₂'s fitted energy.", "Its gap is called direct or indirect in the zone of the magnetic cell, which is twice as large as the crystal's primitive cell and folds its bands.", "In our tests on five chlorides and bromides, the gap in r²SCAN with a U was up to 1.5 eV too narrow.", "r²SCAN+U can choose the wrong magnetic order, or give one to a crystal that really has none."], "structure": {"cell": {"a": 13.761, "b": 7.509, "c": 6.434, "beta": 108.05}, "sites": [["Na", "4i", 0.2668, 0, 0.8451], ["Mn", "2a", 0, 0, 0], ["Mn", "4h", 0, 0.2612, 0.5], ["Cl", "4i", 0.1066, 0, 0.4063], ["Cl", "4i", 0.3881, 0, 0.5707], ["Cl", "8j", 0.1104, 0.2328, 0.8974]], "relaxed_in": "r²SCAN+U (U = 1.7 eV on Mn)", "before_relaxation": {"source": "a calculated one from the Alexandria database", "space_group": "C2/m", "cell": {"a": 13.852, "b": 7.56, "c": 6.453, "beta": 108.19}, "sites": [["Na", "4i", 0.268, 0, 0.8451], ["Mn", "2a", 0, 0, 0], ["Mn", "4h", 0, 0.2616, 0.5], ["Cl", "4i", 0.1055, 0, 0.4046], ["Cl", "4i", 0.3892, 0, 0.5667], ["Cl", "8j", 0.1092, 0.2306, 0.8958]]}}, "values": {"formation_energy_eV_per_atom": -1.774, "energy_above_hull_meV_per_atom": 6, "band_gap_eV": 4.34, "gap_is_direct": true, "least_direct_gap_eV": 4.34, "density_g_per_cm3": 2.6, "volume_Å3_per_atom": 24.31, "magnetic_order": "antiferromagnetic", "kind_of_order_is_decided_in_this_method": true, "net_moment_μB_per_formula_unit": 0.0, "dimensions_of_bonding": 3, "is_polar": false, "nearest_neighbours_Å": {"Mn–Cl": 2.5, "Na–Cl": 2.78}, "neighbours": {"Na": "6 Cl at 2.78 to 3.00 Å [NaCl₆ trigonal prism]", "Mn1": "6 Cl (4 at 2.53 and 2 at 2.57 Å) [MnCl₆ octahedron, angles 86 to 94°]", "Mn2": "6 Cl (2 at 2.50, 2 at 2.55 and 2 at 2.63 Å) [MnCl₆ octahedron, angles 83 to 95°]", "Cl1": "3 Mn (1 at 2.57 and 2 at 2.63 Å) and 1 Na at 3.00 Å", "Cl2": "2 Mn at 2.50 Å (92° apart) and 1 Na at 2.78 Å", "Cl3": "2 Mn at 2.53 and 2.55 Å (96° apart) and 2 Na at 2.81 and 2.87 Å"}, "shortest_distances_of_other_pairs_Å": {"Mn–Mn": 3.59}, "lowest_mixture_of_other_formulas": [{"formula": "Na2MnCl4", "space_group": "Cmmm", "share_of_atoms": 0.538, "formation_energy_eV_per_atom": -1.901, "structure_is_from": "Alexandria"}, {"formula": "MnCl2", "space_group": "R-3m", "share_of_atoms": 0.462, "formation_energy_eV_per_atom": -1.637, "structure_is_from": "the Materials Project"}], "energy_above_that_mixture_meV_per_atom": 6}, "measured": ["Measured on Na2Mn3Cl8 (R-3m): volume 24.19 Å³/atom (diffraction)."], "notes_on_the_results": {"notes": ["Through its 6 Cl, Na shares edges with 2 Na and 3 Mn, and corners with 7 Mn. Through its 6 Cl, Mn1 shares edges with 2 Na and 4 Mn, and corners with 6 Na. Through its 6 Cl, Mn2 shares edges with 2 Na and 4 Mn, and corners with 4 Na.", "The Na₂MnCl₄ in the mixture lies 8 meV per atom below a measured form, which is in space group Pbam (COD 2106200).", "Another structure of this formula, a measured one (COD 2106618) in space group R-3m, lies 5 meV per atom below the crystal, which counts as a tie, and has nearly the same volume.", "Occupations of the d shells' natural orbitals, out of 1 for each spin, with U = 1.7 eV on Mn: Mn1, majority 1.00 × 5 and minority 0.10, 0.09, 0.02 × 3; Mn2, majority 1.00 × 5 and minority 0.09 × 2, 0.02 × 3."]}, "run_times": {"relaxation_and_ground_state": ["The learned potential PET-OMat, first guess at the structure, which DFT may not use (13 atoms): 14 s on 4 vCPUs (AMD EPYC).", "r²SCAN+U single point, 10 runs (spin-polarised): from 8 s (13 atoms, 24 k-points, light settings) to 18 s (13 atoms, 30 k-points, light settings) on 4 vCPUs (Intel Xeon), summing to 2.0 min.", "r²SCAN+U single point, 12 runs (spin-polarised): from 4 s (26 atoms, 18 k-points, light settings) to 63 s (26 atoms, 108 k-points) on 16 vCPUs, summing to 3.6 min.", "r²SCAN+U relaxation (13 atoms, 32 k-points, spin-polarised, 5 steps): 9 s on 16 vCPUs (Intel Xeon).", "r²SCAN+U single point with band energies, 3 runs (26 atoms, 108 k-points, spin-polarised): from 29 s (bands at 24 k-points) to 1.9 min (bands at 109 k-points) on 16 vCPUs, summing to 3.2 min.", "Together these used 2.0 vCPU-hours."]}}